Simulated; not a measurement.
{"formula": "Rb4P3", "space_group": "Cmcm", "property": "electric field gradients and quadrupole couplings", "method": {"name": "r²SCAN+rVV10", "program": "dft", "known_error": "In our tests on 74 crystals, none a known magnet or with a U, 83 quadrupole couplings lay typically 10% from the measured ones, but small ones can be far off, and in four salts with nearly degenerate d orbitals Fe's Mössbauer splittings were mostly 1.6 to 3 times too large."}, "notes": ["The gradients are for atoms at rest. Vzz is the tensor's principal value of largest size. A coupling is the size of eQVzz/h, for the isotope's tabulated quadrupole moment Q (Stone, IAEA, INDC(NDS)-0833, 2021). A site's number counts its element's sites in the structure's order.", "The gradients are those of the magnetic state, whose order, uneven filling of the orbitals or slight distortion can give a site a gradient or an asymmetry that the structure's symmetry forbids. Where it makes a site's atoms differ, the largest is given. An NQR line leaves out the hyperfine field of that order, which would split it.", "The remaining notes are on the crystal's structure and ground state.", "r²SCAN+rVV10 can choose the wrong magnetic order, or give one to a crystal that really has none."], "caution": "Some of these results are doubtful; see the notes after them.", "values": {"sites": {"Rb1": {"Vzz_1e21_V_per_m2": 8.95, "asymmetry": 0.07, "Vzz_axis": "at 88° to its shortest bond (to P)", "isotope": "87Rb", "quadrupole_coupling_size_MHz": 28.9, "highest_NQR_line_MHz": 14.5}, "Rb2": {"Vzz_1e21_V_per_m2": -5.16, "asymmetry": 0.43, "Vzz_axis": "along a", "isotope": "87Rb", "quadrupole_coupling_size_MHz": 16.7, "highest_NQR_line_MHz": 8.58}, "Rb3": {"Vzz_1e21_V_per_m2": 1.25, "asymmetry": 0.99, "isotope": "87Rb", "quadrupole_coupling_size_MHz": 4.05, "highest_NQR_line_MHz": 2.33}, "P1": {"Vzz_1e21_V_per_m2": 5.2, "asymmetry": 0.1}, "P2": {"Vzz_1e21_V_per_m2": 7.2, "asymmetry": 0.68}}}, "structure": {"cell": {"a": 5.273, "b": 11.584, "c": 15.019}, "sites": [["Rb", "4a", 0, 0, 0], ["Rb", "4c", 0, 0.0216, 0.25], ["Rb", "8f", 0, 0.3109, 0.1115], ["P", "4c", 0, 0.7167, 0.25], ["P", "8f", 0, 0.3789, 0.6248]], "relaxed_in": "r²SCAN+rVV10", "starting_structure": "a calculated one, made by putting other elements into a structure from the Materials Project or the Crystallography Open Database and relaxing it with the learned potential PET-OMat"}, "ground_state": {"method": "r²SCAN+rVV10", "program": "dft", "energy_above_hull_meV_per_atom": 1, "magnetic_order": "antiferromagnetic"}, "notes_on_the_results": {"notes": ["Where the asymmetry is near 1, Vzz's sign and axis say little.", "The remaining notes are on the crystal's structure and ground state.", "In r²SCAN+rVV10, a gap as narrow as this crystal's is often half the real one, or less."]}, "run_times": {"this_property": ["r²SCAN+rVV10 single point with electric field gradients (28 atoms, 48 k-points, spin-polarised): 61 s on 16 vCPUs (Intel Xeon)."]}}